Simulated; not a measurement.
{"formula": "CdGa2SnAs4", "space_group": "I-42m", "property": "Mössbauer parameters", "of": {"nucleus": "119Sn"}, "method": {"name": "r²SCAN+rVV10", "program": "dft", "known_error": "In our tests its isomer shifts missed 27 measured ones by 0.12 mm/s on average, and its splittings were typically a quarter off, and too large for tin(II)."}, "notes": ["The parameters are for atoms at rest. Velocities are for the γ ray of 23.87 keV. The splitting has the sign of eQVzz, for the excited level's tabulated quadrupole moment Q of −132 mb (Stone, IAEA, INDC(NDS)-0833, 2021).", "The isomer shift is against CaSnO₃ or SnO₂, from the density at the nucleus by a straight line that is fitted to the measured shifts of 27 sites. How well it ranks similar crystals hasn't been tested.", "Spin–orbit coupling is left out, which can move the gradients at and beside Sn. In our tests it moved some heavy elements' by next to nothing, and Bi's in Bi₂Se₃ by over half.", "The remaining notes are on the crystal's structure and ground state.", "The ground state's two gaps alone don't show whether spin–orbit coupling has inverted the bands.", "With spin–orbit coupling a gap in r²SCAN+rVV10 is usually too narrow, unless the bands are inverted, so it needn't be nearer the real one than the gap without."], "caution": "The crystal's structure or ground state is in some doubt; see the notes after the results.", "values": {"sites": {"Sn": {"isomer_shift_mm_per_s": 1.78, "quadrupole_splitting_mm_per_s": 0.21, "Vzz_1e21_V_per_m2": -2.58, "asymmetry": 0, "Vzz_axis": "along c"}}}, "structure": {"cell": {"a": 5.852, "c": 11.732}, "sites": [["Cd", "2a", 0, 0, 0], ["Ga", "4d", 0, 0.5, 0.25], ["Sn", "2b", 0, 0, 0.5], ["As", "8i", 0.2502, 0.2502, 0.1346]], "relaxed_in": "r²SCAN+rVV10", "starting_structure": "a calculated one from the Alexandria database"}, "ground_state": {"method": "r²SCAN+rVV10", "program": "dft", "energy_above_hull_meV_per_atom": 24, "magnetic_order": "none"}, "notes_on_the_results": {"notes": ["By Löwdin's projections, Sn's valence shell holds 1.30 s and 2.23 p electrons, of which the p orbital along the axis of Vzz holds 0.76 electrons, and the two across it 0.74 each on average. These counts move charge from anions to cations, so they compare only between sites with like neighbours, and to about 0.03 electron. In our tests an imbalance of under 0.2 electron followed the gradient poorly. In a few test crystals an s electron was worth about +3.6 mm/s of shift, and a p electron −0.4.", "The remaining notes are on the crystal's structure and ground state.", "In r²SCAN+rVV10, a gap as narrow as this crystal's is often half the real one, or less."]}, "run_times": {"this_property": ["r²SCAN+rVV10 single point with electric field gradients (8 atoms, 200 k-points): 17 s on 4 vCPUs (AMD EPYC).", "r²SCAN+rVV10 single point (8 atoms, 200 k-points): 24 s on 4 vCPUs (AMD EPYC).", "Together these used 2.7 vCPU-minutes."]}}